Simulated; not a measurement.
{"formula": "Sc2Mg3Zn3", "space_group": "Pm", "property": "orbital make-up of the electronic states", "method": {"name": "r²SCAN, with Löwdin's projections of the states", "program": "our DFT code", "known_error": "In our tests on 61 crystals, our DFT code and VASP agreed within 0.05 eV on a centre and 1 point on a share nine times in ten, but another choice of orbitals often changes a share by 10 to 60% of itself, and typically moves a centre by 0.1 eV, or by 0.3 for an early metal's d and 0.7 for a metal's p."}, "notes": ["Our DFT code projects the states on free atoms' orbitals, made orthogonal by Löwdin's method, and our own script averages over energy, so counts and shares are approximate.", "A shell's centre is the mean energy of the middle 80% of its filled states, over all its element's atoms, and its marks are the means around their 10% and 90% points. Its count includes its share of the bonds, so a formally empty shell has one too.", "In our tests against measurement (in arXiv:1505.05245 and arXiv:2007.11150), r²SCAN put the d states of Zn and Cd 1.6 to 3.2 eV too high.", "Energies are from the Fermi level, and states are counted down to −17 eV. A shell may have gaps between its marks, so its centre is a mean and needn't be a level. Weight in a distant band can pull a mark far out, and the centre too.", "Densities of states are of both spins, and are converged to about 5%, except beside narrow peaks and in dips. Those at the Fermi level are averaged over about 0.1 eV, so beside a steep edge they take in its tail.", "The d shell of Sc is wide enough to take in part of the neighbours' states, so its weight in the filled states and at the Fermi level can be too high."], "caution": "Some of these results are doubtful; see the notes after them.", "structure": {"cell": {"a": 5.838, "b": 4.585, "c": 5.978, "beta": 109.21}, "sites": [["Sc", "1a", 0, 0, 0], ["Sc", "1b", 0.2817, 0.5, 0.7695], ["Mg", "1a", 0.4915, 0, 0.5263], ["Mg", "1a", 0.976, 0, 0.495], ["Mg", "1b", 0.7562, 0.5, 0.2113], ["Zn", "1a", 0.5058, 0, 0.0395], ["Zn", "1b", 0.2758, 0.5, 0.269], ["Zn", "1b", 0.7697, 0.5, 0.7083]], "relaxed_in": "r²SCAN", "starting_structure": "a calculated one from the Open Quantum Materials Database"}, "values": {"filled_shells": {"Sc 3d": {"electrons_per_atom": 2.3, "centre_eV": -1.35, "lower_mark_eV": -4.0, "upper_mark_eV": -0.2}, "Zn 3d": {"electrons_per_atom": 10.0, "centre_eV": -7.27, "lower_mark_eV": -7.4, "upper_mark_eV": -7.1}}, "states_at_the_fermi_level_per_eV_per_atom": 0.46, "mean_states_per_eV_per_atom_in_ranges_from_the_fermi_level": {"−1.5 to 0 eV": 0.54, "−0.3 to 0 eV": 0.54, "0 to 0.3 eV": 0.45, "0 to 1.5 eV": 0.53}, "shares_at_the_fermi_level_percent": {"Sc 3d": 55, "Zn 3d": 1, "the rest": 44}, "states_at_the_fermi_level_per_eV_per_atom_of_its_element": {"Sc 3d": 1.02, "Zn 3d": 0.008}}, "ground_state": {"method": "r²SCAN", "program": "our DFT code", "energy_above_hull_meV_per_atom": 70, "magnetic_order": "none"}, "notes_on_the_results": {"notes": ["Within 1.5 eV of the Fermi level the density of states, per eV and atom and averaged over about 0.1 eV, is highest (0.73) at the upper end of that range. Within 1.5 eV of the Fermi level it is lowest (0.39) at the lower end of that range.", "The rest of the states lies in shells that aren't named, such as most elements' outer s, or in no orbital, as between the atoms. At the Fermi level it is so large that the named shells are a poor description. Most metals' empty p shells aren't projected on, so their neighbours' counts and shares take in part of that weight.", "The remaining notes are on the crystal's structure and ground state.", "The crystal's relaxation moved far from the starting structure."]}, "run_times": {"this_property": ["Our DFT code, r²SCAN single point with density of states (8 atoms, 392 k-points, 2,016-point k-mesh for the density of states): 84 s on 16 vCPUs (Intel Xeon)."]}}